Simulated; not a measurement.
{"formula": "MnAsO4", "space_group": "P2_1/c", "property": "dielectric response", "method": {"name": "r²SCAN+U (U = 1.7 eV on Mn) finite displacements for the vibrations and the Born charges, by forces and Berry phases, and HSE06 perturbation theory for the electronic permittivity, at 0 K, in its magnetic order", "program": "dft", "known_error": "In our tests of this method on magnetic insulators in which HSE06 gave a value, most of them with a U, the electronic permittivity was typically 5% from the measured one (12 crystals, whose mean errors reached 10%), and the static one typically 7% (15, many measured at room temperature, whose mean errors reached 21%)."}, "notes": ["Perturbation theory here doesn't take r²SCAN with spin, so the electronic permittivity is HSE06's, on the same structure.", "The indices and the reflectance, at normal incidence, hold well below the gap and above the vibrations, and the polarisability is by Clausius and Mossotti's relation. A single permittivity is a mean over directions, and the single index and the reflectance follow from the mean electronic permittivity. The principal indices are listed lowest first, and the birefringence is their spread.", "Tensors have x along a and y in the plane of a and b, and a Born tensor is that of the atom at its site's listed position, with a row for each direction of the field. An element's sites are numbered in the structure's order.", "The listed frequencies are harmonic, at Γ and transverse, with each degenerate set given once. Stability away from Γ wasn't calculated.", "The remaining notes are on the crystal's structure and ground state.", "In our tests on oxides, the gap in r²SCAN with a U missed measured ones by 0.5 eV on average, and was about as often too wide as too narrow.", "r²SCAN+U can choose the wrong magnetic order, or give one to a crystal that really has none."], "caution": "Some of these results are doubtful; see the notes after them.", "values": {"static_permittivity": 9.56, "electronic_permittivity": 3.82, "ionic_permittivity": 5.74, "refractive_index": 1.95, "principal_refractive_indices": [1.892, 1.961, 2.007], "birefringence": 0.115, "reflectance_below_the_gap": 0.104, "electronic_polarisability_Å3_per_formula_unit": 8.35, "static_permittivity_tensor": [[9.37, 0, 0.81], [0, 10.1, 0], [0.81, 0, 9.25]], "electronic_permittivity_tensor": [[3.86, 0, -0.22], [0, 3.85, 0], [-0.22, 0, 3.75]], "born_charges_e": [{"site": "Mn1", "mean": 3.38, "tensor": [[3.13, 0.43, 0.05], [0.72, 3.51, 0.88], [-1.01, -0.44, 3.52]]}, {"site": "Mn2", "mean": 3.38, "tensor": [[3.83, -0.04, -0.93], [0.55, 3.13, 0.06], [0.4, 0.45, 3.2]]}, {"site": "As", "mean": 4.28, "tensor": [[4.5, 0.49, -0.01], [-0.21, 4.57, 0.11], [-0.38, -0.36, 3.76]]}, {"site": "O1", "mean": -1.99, "tensor": [[-0.99, 0.51, 0], [0.01, -3.06, -0.38], [0.04, -0.44, -1.92]]}, {"site": "O2", "mean": -1.85, "tensor": [[-2.37, 0.84, -0.7], [0.89, -1.64, 0.44], [-0.71, 0.37, -1.53]]}, {"site": "O3", "mean": -1.92, "tensor": [[-2.07, -0.78, 0.81], [-0.74, -1.69, 0.57], [1.04, 0.83, -2.0]]}, {"site": "O4", "mean": -1.91, "tensor": [[-2.55, -0.93, 0.33], [-0.86, -1.51, 0.19], [0.32, 0.19, -1.67]]}], "infrared_active_frequencies_cm-1": [57, 93, 107, 126, 133, 149, 169, 190, 205, 212, 226, 227, 251, 262, 278, 281, 284, 305, 333, 345, 346, 369, 378, 435, 440, 495, 498, 511, 525, 548, 599, 739, 747, 786, 796, 828, 831, 882, 890], "permittivity_that_each_adds": [0.02, 0.27, 0.83, 0.04, 0.0, 0.05, 0.1, 0.16, 0.01, 0.32, 0.01, 0.2, 0.13, 0.01, 0.02, 0.35, 0.3, 0.16, 0.03, 0.27, 0.15, 0.21, 0.0, 0.05, 0.3, 0.02, 0.21, 0.12, 0.15, 0.17, 0.0, 0.42, 0.19, 0.0, 0.19, 0.0, 0.18, 0.04, 0.07], "other_optical_frequencies_cm-1": [113, 136, 141, 170, 212, 217, 235, 239, 247, 252, 315, 325, 356, 381, 381, 395, 428, 433, 438, 447, 496, 547, 745, 763, 785, 834, 871, 884, 896, 913], "highest_polar_longitudinal_frequency_cm-1": 963}, "structure": {"cell": {"a": 4.806, "b": 8.964, "c": 7.993, "beta": 122.96}, "sites": [["Mn", "2a", 0, 0, 0], ["Mn", "2d", 0.5, 0, 0.5], ["As", "4e", 0.1825, 0.18, 0.7186], ["O", "4e", 0.1438, 0.1303, 0.2273], ["O", "4e", 0.1734, 0.6238, 0.9871], ["O", "4e", 0.2458, 0.1225, 0.9367], ["O", "4e", 0.4871, 0.6209, 0.7858]], "relaxed_in": "r²SCAN+U (U = 1.7 eV on Mn)", "starting_structure": "a measured one from the Crystallography Open Database"}, "ground_state": {"method": "r²SCAN+U", "program": "dft", "energy_above_hull_meV_per_atom": 0, "magnetic_order": "ferromagnetic"}, "notes_on_the_results": {"notes": ["Of the 5.74 that the ions add to the mean permittivity, 0.83 comes from the vibration at 107 cm⁻¹ (kinetic energy 86% Mn). The lowest vibration that adds 0.1 or more is at 93 cm⁻¹ (78% Mn and 14% O), and adds 0.27. The polar vibrations' mean frequency, weighted by what each adds and taken over inverse squares, is 194 cm⁻¹.", "The lowest optical vibration's kinetic energy is 36% O, 32% Mn and 32% As, and the highest one's 90% O and 10% As.", "Where the gap without exact exchange is narrow or closed, as it is here, HSE06's electronic permittivity can be far off.", "The structure's symmetry forbids piezoelectricity.", "For comparison, the crystal was relaxed again and calculated wholly in PBEsol, with a U of 3.9 eV on Mn. Its volume there is 0.4% larger. That gives a mean electronic permittivity of 4.78 and a static one of 10.8, with the lowest vibration at 52 cm⁻¹. That relaxation, and any run in PBEsol with phonons or Berry phases, count in this record's times, but not in its values."]}, "run_times": {"this_property": ["r²SCAN+U finite-difference Γ-point phonons with their ground state (24 atoms, 84 k-points, spin-polarised): 35 min on 16 vCPUs (AMD EPYC).", "r²SCAN+U single point with Berry-phase polarisation, 37 runs (24 atoms, 240 k-points, spin-polarised): 3.3 to 7.9 min each on 16 vCPUs (AMD EPYC), summing to 3.9 h.", "HSE06 single point (24 atoms, 36 k-points, spin-polarised): 6.2 min on 16 vCPUs (AMD EPYC).", "HSE06 DFPT permittivity and Born charges with their ground state (24 atoms, 36 k-points, spin-polarised): 57 min on 32 vCPUs (AMD EPYC).", "PBEsol+U single point, 4 runs (24 atoms, spin-polarised): from 15 s (24 k-points, light settings) to 31 s (36 k-points) on 4 vCPUs (AMD EPYC), summing to 94 s.", "PBEsol+U single point (24 atoms, 144 k-points, spin-polarised): 18 s on 16 vCPUs (AMD EPYC).", "PBEsol+U search for the lowest filling of the orbitals, 2 runs (24 atoms, 12 k-points, spin-polarised, light settings): 13 to 23 s each on 4 vCPUs (AMD EPYC).", "PBEsol+U relaxation (24 atoms, 36 k-points, spin-polarised, 7 steps): 22 s on 16 vCPUs (AMD EPYC).", "PBEsol+U single point with band energies, 3 runs (24 atoms, 144 k-points, spin-polarised): from 26 s (bands at 22 k-points) to 39 s (bands at 86 k-points) on 16 vCPUs (AMD EPYC), summing to 94 s.", "PBEsol+U DFPT Γ-point phonons, permittivity and Born charges with their ground state (24 atoms, 84 k-points, 128-point k-mesh for the field's response in a reduced basis, spin-polarised): 58 min on 16 vCPUs (AMD EPYC).", "Together these used 120 vCPU-hours."]}}